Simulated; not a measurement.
{"formula": "MgHgSn2As4", "space_group": "I-4", "property": "point defect", "of": {"defect": "Li on Mg's site"}, "method": {"name": "HSE06 supercell at one k-point, with the atoms held where r²SCAN+rVV10 left them after a search in PBEsol, and corrected for its size", "program": "VASP 6.6.1, with our DFT code for the band gap and the permittivities, and pydefect 0.10.1 for the correction"}, "notes": ["Charges from +1 to −1 were calculated, in a supercell of 48 atoms whose images lie 11.3 Å apart. There, at one mean-value k-point, away from Γ, VASP relaxed eight defect structures with PBEsol, and then, with r²SCAN+rVV10, the best at each charge that the defect held. A relaxation stops, often at its first step in the second functional, once it is predicted to gain under 4 meV more in the first or 8 meV in the second, and that gain is counted. One that runs out of steps may have up to 50 meV left. The size correction (after Kumagai and Oba) uses a static permittivity of 15.8 to 17.1 by axis, from our DFT code's perturbation theory with r²SCAN. That functional gives this crystal a direct gap of only 0.19 eV, so the permittivity is a rough one, from a coarse k-mesh that avoids the points of high symmetry.", "Only the nearest neighbours are listed, so longer bonds may be left out.", "A shallow level's depth isn't the hybrid's own, since the model takes its mass and permittivity from the study in r²SCAN.", "The remaining notes are on the crystal's structure and ground state.", "The ground state's two gaps alone don't show whether spin–orbit coupling has inverted the bands."], "caution": "Some of these results are doubtful; see the notes after them.", "structure": {"cell": {"a": 6.095, "c": 11.921}, "sites": [["Mg", "2a", 0, 0, 0], ["Hg", "2c", 0, 0.5, 0.25], ["Sn", "2b", 0, 0, 0.5], ["Sn", "2d", 0, 0.5, 0.75], ["As", "8g", 0.2467, 0.2518, 0.8766]], "relaxed_in": "r²SCAN+rVV10", "starting_structure": "a calculated one from the Open Quantum Materials Database"}, "values": {"host_band_gap_eV": 0.46, "stable_charges": [0, -1], "transition_levels": [{"charges": "0/-1", "above_valence_band_eV": 0.01, "below_conduction_band_eV": 0.44, "kind": "shallow acceptor"}]}, "ground_state": {"method": "r²SCAN+rVV10", "program": "our DFT code", "energy_above_hull_meV_per_atom": 13, "magnetic_order": "none"}, "notes_on_the_results": {"notes": ["VASP then ran HSE06 on two of the defect's structures and on the perfect cell, with the atoms held. Those are the states that were stable in r²SCAN or might become so, and the hybrid hasn't tested any other charge. The valence-band top is the perfect cell's highest level, moved by r²SCAN's step from its k-point to the true top, and the gap of 0.5 eV is HSE06's by our DFT code. These values leave out spin–orbit coupling, which narrows the ground state's gap by 0.09 eV.", "As the Fermi level rises through the gap, the defect's charge goes from 0 to −1. (0/−1) is shallow: no deeper state of its hole was found, and a hydrogen-like model with a calculated band mass of 0.29 free-electron masses binds it by roughly 0.014 eV. No positive state was found to be stable in the gap.", "Counting from the valence-band top, the study from r²SCAN+rVV10's energies, in the same gap, has (0/−1) shallow, about 0.014 eV from the valence-band top by a hydrogen-like model.", "At a charge of −1, it has 4 As at 2.48 Å, where Mg had 4 As at 2.60 Å.", "In HSE06 some of the charge is in a band at a charge of 0, so that state is left out.", "These further numbers aren't settled. A state at a charge of 0 isn't counted, since some of the charge is in a band. If it is counted, then by HSE06's own states, at 0 and −1, (0/−1) lies 0.09 eV above the valence-band top. The energy of so spread a hole depends on the cell. At its one k-point, the perfect crystal's highest filled level lies 0.17 eV below the valence-band top, and the hole gains up to 0.10 eV by exchange with itself.", "The remaining notes are on the crystal's structure and ground state.", "In r²SCAN+rVV10, a gap as narrow as this crystal's is often half the real one, or less."], "on_the_method": {"known_error": "Only two deep acceptors' levels were checked, which were 0.06 and 0.13 eV deeper than measured."}}, "run_times": {"this_property": ["Our DFT code, r²SCAN single point, 2 runs (8 atoms): 10 s (4×4×4 k-mesh) and 21 s (200 k-points) on 4 vCPUs (Intel Xeon Platinum 8259CL).", "Our DFT code, r²SCAN single point with band energies, 3 runs (8 atoms, 5×5×5 k-mesh): from 15 s (bands at 3 k-points) to 30 s (bands at 97 k-points) on 4 vCPUs (Intel Xeon), summing to 62 s.", "Our DFT code, HSE06 single point (8 atoms, 75 k-points): 71 s on 16 vCPUs (AMD EPYC).", "Our DFT code, HSE06 single point with band energies (8 atoms, 75 k-points, bands at 3 k-points): 2.0 min on 16 vCPUs (AMD EPYC).", "Our DFT code, r²SCAN single point with band energies (8 atoms, 75 k-points, bands at 4 k-points): 12 s on 4 vCPUs (AMD EPYC).", "Our DFT code, r²SCAN DFPT permittivity and Born charges with their ground state (8 atoms, 4×4×4 k-mesh): 3.4 min on 16 vCPUs (AMD EPYC).", "Our DFT code, r²SCAN DFPT Γ-point phonons with their ground state (8 atoms, 4×4×4 k-mesh): 11 min on 16 vCPUs (AMD EPYC).", "pydefect, finite-size charge corrections, 8 runs: 2 to 3 s each on 4 vCPUs, summing to 22 s.", "Its runs, timed or not, include those on the perfect crystal, and the semilocal search for the defect's structures."]}}